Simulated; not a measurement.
{"formula": "La2O3", "space_group": "P-3m1", "property": "point defect", "of": {"defect": "interstitial F"}, "method": {"name": "HSE06 supercell at one k-point, with the atoms relaxed from where r²SCAN left them after a search in PBEsol, and corrected for its size, with r²SCAN's changes of energy in a larger supercell of 120 atoms", "program": "VASP 6.6.1, with our DFT code for the band gap and the permittivities, and pydefect 0.10.1 for the correction", "known_error": "This sort of defect wasn't checked systematically, but donors' levels deeper than 0.1 eV were 0.3 eV from measured ones on average, and anion vacancies' 0.5 eV; those tests had no larger supercell and no relaxation in the hybrid. This method failed a later check on impurities of many sorts, though it would have passed without the cases in Ge. It missed 11 of 52 measured levels, and we allowed at most a fifth. With each missed one put at a band edge, it was off by 17% of the gap on average, and a guess of mid-gap by 24%. That leaves out 54 more, which it hadn't settled or hadn't been run for. Of the 33 in hosts other than Ge it missed 2, and was off by 9%, against that guess's 24%."}, "notes": ["Charges from +3 to −1 were calculated, in a supercell of 60 atoms whose images lie 10.0 Å apart. There, at one mean-value k-point, away from Γ, VASP relaxed 19 defect structures with PBEsol, and then, with r²SCAN, the best at each charge that the defect held. A relaxation stops, often at its first step in the second functional, once it is predicted to gain under 4 meV more in the first or 8 meV in the second, and that gain is counted. One that runs out of steps may have up to 50 meV left. The size correction (after Kumagai and Oba) uses a static permittivity of 26 to 27 by axis.", "The remaining notes are on the crystal's structure and ground state.", "The gap in r²SCAN is typically 20 to 30% too narrow, by our tests."], "caution": "Some of these results are doubtful; see the notes after them.", "values": {"host_band_gap_eV": 5.28, "stable_charges": [2, 1, -1], "further_charges_may_be_stable": true, "transition_levels": [{"charges": "+2/+1", "above_valence_band_eV": 0.63, "below_conduction_band_eV": 4.65}, {"charges": "+1/-1", "above_valence_band_eV": 1.5, "below_conduction_band_eV": 3.78}]}, "structure": {"cell": {"a": 3.935, "c": 6.126}, "sites": [["La", "2d", "1/3", "2/3", 0.2461], ["O", "1a", 0, 0, 0], ["O", "2d", "1/3", "2/3", 0.6461]], "relaxed_in": "r²SCAN", "starting_structure": "a calculated one from the Materials Project"}, "ground_state": {"method": "r²SCAN", "program": "our DFT code", "energy_above_hull_meV_per_atom": 0, "magnetic_order": "none"}, "notes_on_the_results": {"notes": ["VASP then relaxed the perfect cell and six of the defect's structures in HSE06, on the same lattice. The perfect cell's atoms moved by up to 0.01 Å, which gained 0.01 eV, and the defect's structures were given the same moves beforehand. The valence-band top is the perfect cell's highest level, moved by r²SCAN's step from its k-point to the true top. The gap of 5.28 eV is HSE06's by our DFT code on r²SCAN's structure, less the 0.01 eV by which relaxing narrowed it at the cell's k-point.", "With r²SCAN, VASP also relaxed the states that are stable or nearly so in a larger supercell, of 120 atoms whose images lie 13.6 Å apart, and corrected them likewise. That changed their energies by +0.02 eV at +1, −0.01 eV at 0 and 0.00 eV at −1. HSE06 wasn't run in that cell, and its energies at those charges are given the same changes.", "As the Fermi level rises through the gap, the defect's charge goes from +2 to +1, then −1. (+2/+1) lies 0.63 eV above the valence-band top and 4.65 eV below the conduction-band bottom. (+1/−1) lies 1.50 eV above the valence-band top and 3.78 eV below the conduction-band bottom. It takes more than one electron at once (negative U), and there the charge 0 lies 0.91 eV higher.", "Counting from the valence-band top, the study from r²SCAN's energies, in HSE06's gap of 5.29 eV on r²SCAN's structure, has (+1/−1) at 1.32 eV.", "At a charge of −1, it has 8 O at 2.57 to 3.04 Å and 6 La at 2.65 to 2.68 Å. At a charge of +1, it has 5 La at 2.55 to 3.07 Å and 4 O at 2.65 to 3.05 Å, and one O atom has moved 2.3 Å away from it. At a charge of +2, with one unpaired electron and 74% of the atoms' spin on one O, it has 6 La at 2.59 to 3.07 Å and 5 O at 2.73 to 3.14 Å, and one O atom has moved 2.4 Å away from it.", "At a charge of +3 the run of a structure that isn't among the stable ones in r²SCAN didn't finish soundly, and is left out.", "The defect's own relaxation in HSE06 gained 0.30 eV at +2, 0.01 eV at +1, 0.02 eV at 0 and 0.00 eV at −1.", "Much of the conduction-band bottom lies on La, whose 4f levels r²SCAN misplaces, so the defect's levels are less sure than usual.", "Each charge's spin was chosen at a k-point that splits degenerate levels, and in PBEsol unless another came close there, so a higher one may be the true one. Only its likeliest places were calculated, so a lower one may have been missed. At a charge of +1 and +2 it has pushed one O so far that it may have taken that atom's site, and left that atom as the interstitial. The two may then cost less apart. Only the nearest neighbours are listed, so longer bonds may be left out.", "HSE06 often makes so wide a gap too narrow, by a few tenths of an eV or, in the widest, by over 2 eV, so levels may lie further from one edge or both than is given, and one just inside the true gap may be missed.", "The functionals r²SCAN and HSE06 agree that this defect can turn positive (a donor level) or negative (an acceptor level), but not on its charges: in r²SCAN it is stable at a charge of +1 and −1; in HSE06 at +2, +1 and −1. A level counts here however deep it is, and needn't dope the crystal. Further charges may be stable in HSE06. The one level that can be compared is (+1/−1): r²SCAN and HSE06 put it 25% and 28% of the way up their gaps, and differ by 3% of the gap. These results aren't independent: the hybrid starts from r²SCAN's structures and spins and tries no other charge, and r²SCAN takes HSE06's band edges. The defect wasn't calculated in DD-RSH-CAM."]}, "run_times": {"this_property": ["Our DFT code, r²SCAN single point (5 atoms, 144 k-points): 5 s on 4 vCPUs (AMD EPYC).", "Our DFT code, HSE06 single point with band energies (5 atoms, 75 k-points, bands at 7 k-points): 27 s on 16 vCPUs (AMD EPYC).", "Our DFT code, r²SCAN single point with band energies (5 atoms, 288 k-points, bands at 4 k-points): 5 s on 4 vCPUs (AMD EPYC).", "Our DFT code, r²SCAN DFPT Γ-point phonons, permittivity and Born charges with their ground state (5 atoms, 144 k-points, further k-points of its own for the field's response): 17 s on 4 vCPUs (AMD EPYC).", "pydefect, finite-size charge corrections, 35 runs: 1 to 5 s each on 4 vCPUs, summing to 81 s.", "Its runs, timed or not, include those on the perfect crystal, and the semilocal search for the defect's structures."]}}